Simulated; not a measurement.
{"title": "Co-reactant's ligand exchange, on α-cristobalite SiO₂(101) with 4.9 single silanols per nm²: first SiH₂(NHtBu)₂ binds at O–H and loses NHtBu as tBuNH₂; and in this step HCOOH replaces the grafted group's NHtBu with O₂CH, releasing tBuNH₂", "sort": "co-reactant's ligand exchange", "process": "Steps of this sort occur in a co-reactant's half-cycle of atomic layer deposition. These molecules and this surface are one of many combinations that were calculated for comparison, and need not be a working process.", "equation": "O–SiH₂(NHtBu)* + HCOOH → O–SiH₂(O₂CH)* + tBuNH₂", "notation": "A star marks what is bound to the surface. The atoms before a grafted atom count the surface's hydrogens that its ligands have taken, and it may be bonded to more. NHtBu is tert-butylamido.", "surface": "α-cristobalite SiO₂(101) with 4.9 single silanols per nm², carrying the product of O–H* + SiH₂(NHtBu)₂ → O–SiH₂(NHtBu)* + tBuNH₂. Its Si atom is bonded to one O of the face's own", "molecules": ["SiH₂(NHtBu)₂, bis(tert-butylamino)silane (BTBAS)", "HCOOH, formic acid", "tBuNH₂, tert-butylamine"], "series": [{"series": "on α-cristobalite SiO₂(101) with 4.9 single silanols per nm²: first SiH₂L₂ binds at O–H and loses L as HL; and in this step HCOOH replaces the grafted group's L with O₂CH, releasing HL", "what_changes": "the ligand L", "here": "NHtBu"}, {"series": "on α-cristobalite SiO₂(101) with 4.9 single silanols per nm²: first SiH₂(NHtBu)₂ binds at O–H and loses NHtBu as tBuNH₂; and in this step HY replaces the grafted group's NHtBu with Y, releasing tBuNH₂", "what_changes": "the molecule HY", "here": "HCOOH"}], "method": {"slab": "The slab was cut from the bulk crystal, with two sheets of tetrahedra. Its lowest layers are held at the bulk's places, and their cut bonds are capped with H. Its top was annealed with the learned potential PET-MAD-S 1.6, and r²SCAN+rVV10 then chose among several forms. The cell has r²SCAN+rVV10's own lattice constants. For this record DFT relaxed all but the 40 held atoms of the slab's 129 (Si₃₃C₄H₂₇NO₆₄), in a periodic cell of 12.86 by 12.86 Å at 99° (1.63 nm²) that is 25 Å high. Any DFT that went into making the slab beforehand, as for its lattice constants, was done in our DFT code, another plane-wave PAW code.", "dft": "Plane-wave PAW DFT in VASP 6.6.1, with a cutoff of 500 eV, the Γ point alone, Gaussian smearing of 0.01 eV and a dipole correction. Each gas is one molecule in a box, at the same cutoff. The PAW datasets are VASP's C_GW_new, H_GW, N_GW_new, O_GW_new and Si, whose projectors are applied in real space on slabs. Structures were converged on r²SCAN+rVV10's own forces, to 0.03 eV/Å unless a doubt says otherwise, by our optimiser, in which a learned potential only chooses the next point. Each energy is then a single point from a fresh start, with its total moment held at a whole number. Where a closed shell on a slab had orbitals that polarise easily, or a narrow gap, a start with opposed moments was tried too, and a triplet if that won, if the gap was narrow or, in r²SCAN+rVV10, if one atom had filled and empty levels close together. A molecule with a small gap was tried at other total moments. Other methods began from r²SCAN+rVV10's moments, and on a slab kept an open shell's total. The lowest state is given, and that search can miss a lower one. The values in HSE06-D3(BJ), rev-vdW-DF2 and RPBE are such single points on r²SCAN+rVV10's structures, and not those methods' own minima or saddles. RPBE has no dispersion term, so can put a state that dispersion binds, as it does a large adsorbed molecule, far too high. Short launches in RPBE start each run, seed its spins, and print the charges of r²SCAN+rVV10's orbitals, which they then hold still. Their energies and forces, of which VASP can warn, aren't used.", "search": "Paths were searched with the potential PET-MAD (PET-MAD-S 1.6, learned from r²SCAN without spin), with D3(BJ) added. From 2 choices of reacting atoms it relaxed 301 poses with the bonds half made, tried to climb from 37 of them to saddles, and drove the bonds from 20 other starts, and found 35 paths, repeats included. The choices were of these sorts: at the grafted Si, with the molecule's hydrogen going straight to the NHtBu; at the grafted Si, with the acid's other oxygen binding. A second learned potential made 159 further searches for saddles and relaxed 200 poses of the adsorbed gas. 7 of the lowest paths were then tried in DFT. The record gives one that runs downhill from the gas if there is one, and otherwise the lowest, preferring those without side reactions. Each saddle has a negative curvature in DFT, and was followed down on both sides. A lower path, or another reaction altogether, may exist. Any barrier between the gas and the path's start wasn't searched for in DFT.", "clusters": "A value “on a cluster” is the slab's in HSE06-D3(BJ), plus the named method's less HSE06-D3(BJ)'s on C5H15NO3Si, which is cut from each structure around the reacting atoms, with H on its 1 cut bonds. A gas is its own cluster. Those runs are PySCF's, all-electron and scalar-relativistic (X2C), with density fitting and no counterpoise correction. The functionals are in x2c-TZVPPall with added diffuse functions, and the VV10 and rVV10 terms are evaluated on densities that were converged without them. CCSD(T) is on restricted Hartree–Fock orbitals in x2c-TZVPPall, with a frozen core, and without the empty natural orbitals that MP2 and HSE06 hardly fill. MP2 adds those orbitals and the step to x2c-QZVPPall with diffuse functions, without extrapolating. Whatever the cluster leaves out, such as most of a molecule's binding by dispersion, stays the hybrid's. In six other cases, ωB97M-V's values on a cluster lay a mean 0.07 eV (6%) from its values on the whole slab in our DFT code, mostly binding more, and 0.19 eV (25%) for one adsorption.", "zero_point_terms": "They are harmonic, from the vibrations of 12 atoms at and around the reacting bonds, with all the others held. Each is for r²SCAN+rVV10's own states, and needn't suit a method whose value is between others. None is given for a value whose free molecule isn't wholly among those atoms. DFT's are from central differences of 0.03 Å, which soften the turning of an X–H, so that a free H₂'s or HF's reads up to about 200i cm⁻¹. "}, "known_errors": ["This sort of step missed our check against measurements. Against 4 measured apparent activation energies, of silanes with silica's OH and of water with Al–CH₃, with zero-point terms added, r²SCAN+rVV10 was off by 0.27 eV on average (31% of their mean size), and too low in 2. On the same structures the error was 0.26 eV (30%) in HSE06-D3(BJ), 0.28 eV (33%) in rev-vdW-DF2, 0.48 eV (56%) in RPBE. Of 5 differences over 0.3 eV between those cases, r²SCAN+rVV10 had the right sign in 3, and was off by 0.45 eV (55%) on average. One reference was measured in supercritical CO₂, and one is our slope through two measured rates. No barrier of a metal precursor, or on a nitride, was checked. As a rough test of energies, one molecule's ligand exchanges in r²SCAN+rVV10 released this share of a whole cycle's measured heat, which includes the film's condensation: 72% for Al₂O₃. These checks, and any counts of repeated searches, are from calculations in our DFT code, another code. On our DFT code's structures for 81 cases, VASP's barriers and energies differed from that code's by a mean 0.016 eV in r²SCAN+rVV10 (1.4% of their mean size), by 0.009 eV or less in HSE06-D3(BJ) and RPBE (under 1%), and by 0.031 eV in rev-vdW-DF2 (3%). In the 38 quickest of 64 cases that were repeated whole, r²SCAN+rVV10's values differed by a median 0.013 eV (1%). But three of those searches ended with another path or site, and had values up to fourfold, or 1.5 eV, apart.", "In 97 random steps of this kind, searched with one potential, a second search with twice the tries found a path more than 0.1 eV lower, or one with no barrier, in 16, where barriers averaged 0.9 eV. Three slower ones hadn't ended, and neither search can find a mechanism that wasn't among its routes.", "In our DFT code, a finer k-mesh moved barriers and reaction energies by under 0.01 eV on average (under 1%), and by 0.17 eV at most.", "Energies are electronic ones, extrapolated to no smearing, with no zero-point, thermal or entropy terms and no spin–orbit coupling. They hold for this slab and coverage, and the slab's size wasn't varied for this case."], "doubts": ["Some of these results are doubtful; see the notes after them."], "reacting_bonds": {"site_and_mechanism": "at the grafted Si, with the acid's other oxygen binding", "bonds_to_form": ["H133–N119", "Si112–O132"], "bonds_to_break": ["O130–H133"], "bonds_free_to_break_or_stay": ["Si112–N119"]}, "outcome": "One saddle was found on the path. The path's largest rise is from the adsorbed complex to the products apart.", "values": [{"quantity": "barrier, for a later part of the step", "definition": "The energy of the saddle less that of the adsorbed complex.", "eV": {"r²SCAN+rVV10": 0.32, "CCSD(T) on a cluster": 0.41, "HSE06-D3(BJ)": 0.34, "rev-vdW-DF2": 0.29, "RPBE": 0.33, "ωB97M-V on a cluster": 0.38}}, {"quantity": "saddle's energy from the gas, for a later part of the step", "definition": "The energy of the saddle less that of the reactants apart. It's negative where the saddle lies below the gas's level.", "eV": {"r²SCAN+rVV10": -0.41, "CCSD(T) on a cluster": -0.32, "HSE06-D3(BJ)": -0.39, "rev-vdW-DF2": -0.36, "RPBE": 0.15, "ωB97M-V on a cluster": -0.35}}, {"quantity": "reverse barrier, for a part of the step", "definition": "The energy of the saddle less that of the path's end.", "eV": {"r²SCAN+rVV10": 0.02, "CCSD(T) on a cluster": 0.03, "HSE06-D3(BJ)": 0.02, "rev-vdW-DF2": 0.01, "RPBE": 0.0, "ωB97M-V on a cluster": 0.02}}, {"quantity": "largest rise", "definition": "Each method's own largest rise from one state to a later one, between the reactants and the products, among the states that it calculated. In r²SCAN+rVV10 it's from the adsorbed complex to the products apart.", "eV": {"r²SCAN+rVV10": 0.75, "CCSD(T) on a cluster": 0.69, "HSE06-D3(BJ)": 0.77, "rev-vdW-DF2": 0.71, "RPBE": 0.33, "ωB97M-V on a cluster": 0.73}, "agreement": "The slab's 3 methods with dispersion span 0.06 eV, or 8% of r²SCAN+rVV10's value."}, {"quantity": "adsorption energy", "definition": "The energy of the adsorbed complex less that of the reactants apart. It's negative where the gas binds, before it reacts. Only places near the reacting sites were searched.", "eV": {"r²SCAN+rVV10": -0.73, "CCSD(T) on a cluster": -0.73, "HSE06-D3(BJ)": -0.74, "rev-vdW-DF2": -0.65, "RPBE": -0.18, "ωB97M-V on a cluster": -0.73}}, {"quantity": "reaction energy", "definition": "The energy of the products apart less that of the reactants apart. It's negative where the step releases energy. The surface after was relaxed from this path's end, and may not be in its lowest form.", "eV": {"r²SCAN+rVV10": 0.02, "CCSD(T) on a cluster": -0.04, "HSE06-D3(BJ)": 0.03, "rev-vdW-DF2": 0.06, "RPBE": -0.34, "ωB97M-V on a cluster": 0.0}, "agreement": "The slab's 3 methods with dispersion agree on the sign, and span 0.04 eV."}, {"quantity": "reaction energy to the lowest product found", "definition": "The same equation's energy, to the lowest product of a separate search over sites and conformers, which a learned potential proposed and DFT relaxed. No path to that product was calculated. This case's series take this value. Its route or site, before it relaxed: at the grafted Si, with the molecule's hydrogen going straight to the NHtBu. In it Si112 is bonded to H114, H113, O104 and O130; O130 is bonded to C131 and Si112.", "eV": {"r²SCAN+rVV10": -0.2, "HSE06-D3(BJ)": -0.14, "rev-vdW-DF2": -0.15, "RPBE": -0.39}, "agreement": "The slab's 3 methods with dispersion agree on the sign, and span 0.06 eV, or 30% of r²SCAN+rVV10's value. RPBE, without dispersion, has the same sign as r²SCAN+rVV10."}, {"quantity": "reaction energy before anything leaves", "definition": "The energy of the path's end less that of the reactants apart.", "eV": {"r²SCAN+rVV10": -0.43, "CCSD(T) on a cluster": -0.35, "HSE06-D3(BJ)": -0.42, "rev-vdW-DF2": -0.37, "RPBE": 0.15, "ωB97M-V on a cluster": -0.37}}, {"quantity": "desorption energy of what leaves", "definition": "The energy of the products apart less that of the path's end. It includes the surface's relaxation afterwards, and no barrier to it was searched for.", "eV": {"r²SCAN+rVV10": 0.45, "CCSD(T) on a cluster": 0.31, "HSE06-D3(BJ)": 0.45, "rev-vdW-DF2": 0.43, "RPBE": -0.48, "ωB97M-V on a cluster": 0.38}, "agreement": "The slab's 3 methods with dispersion agree on the sign, and span 0.02 eV, or 4% of r²SCAN+rVV10's value. RPBE, without dispersion, has the opposite sign to r²SCAN+rVV10."}], "notes": ["No rate is given, since the barrier or the vibrations that were calculated don't support one.", "HSE06-D3(BJ)'s exact exchange is on VASP's coarser grid (PRECFOCK = Fast). "], "states": {"about": "All of these are r²SCAN+rVV10's, unless a key names another method. An atom's number is its place in the cell, and a bonded neighbour is any atom within about 1.3 times the sum of the covalent radii, which at a saddle can be a mere contact. Energies count from the surface before the step, with any arriving gas far away. An imaginary wavenumber is from DFT's curvature along a direction that the optimiser's model gave, so its size is roughly a lower limit. Stiff vibrations are the harmonic ones above 1300 cm⁻¹, of the atoms around the reacting bonds alone. A slab's gap and edges are those of the whole thin slab at its k-points, surface states and underside included, so they aren't the material's own. Where a molecule has no bound empty level, its LUMO is a state of its box. The dipole is the whole cell's, and is positive where its positive end is on top. Bader's charges are from VASP's smooth valence density, in basins that critic2 found, and in tests lay up to 0.23 e from those of our DFT code (about 6% of Si's, and 10% of H's). ", "in_order": [{"state": "the surface before the step", "is": "a minimum", "lengths_Å": {"Si112–N119": 1.74}, "stiff_vibrations_per_cm": [1390, 2215, 2222, 3389], "bonded_neighbours_Å": {"Si112": "H113 1.48, H114 1.48, O104 1.63, N119 1.74", "N119": "H129 1.02, C116 1.49, Si112 1.74"}, "bader_charges_e": {"Si112": 2.9, "N119": -1.57}, "gap_eV": {"r²SCAN+rVV10": 5.27, "HSE06-D3(BJ)": 6.12}, "band_edges_from_the_vacuum_eV": {"r²SCAN+rVV10": {"highest_filled": -6.45, "lowest_empty": -1.18}, "HSE06-D3(BJ)": {"highest_filled": -7.12, "lowest_empty": -1.0}}, "dipole_e_Å": 0.27}, {"state": "the arriving gas", "is": "a molecule of CH₂O₂", "lengths_Å": {"O130–H133": 0.97}, "stiff_vibrations_per_cm": [1392, 1813, 3029, 3675], "bonded_neighbours_Å": {"O130": "H133 0.97, C131 1.34", "O132": "C131 1.20", "H133": "O130 0.97"}, "bader_charges_e": {"O130": -1.19, "O132": -1.2, "H133": 0.64}, "homo_lumo_gap_eV": {"r²SCAN+rVV10": 6.05, "HSE06-D3(BJ)": 7.46}}, {"state": "the adsorbed complex", "is": "a minimum off the path, the lowest that was found with the gas whole, which may lie at another site", "energy_eV": -0.73, "lengths_Å": {"O130–H133": 1.01, "H133–O98": 1.67, "O132–H110": 2.07}, "bonded_neighbours_Å": {"O98": "H101 1.03, Si74 1.63", "H110": "O106 0.97", "O130": "H133 1.01, C131 1.33", "O132": "C131 1.21", "H133": "O130 1.01"}, "bader_charges_e": {"O98": -1.49, "H110": 0.68, "O130": -1.25, "O132": -1.21, "H133": 0.69, "sum over the atoms from the gas": -0.03}, "gap_eV": {"r²SCAN+rVV10": 5.43, "HSE06-D3(BJ)": 6.42}, "dipole_e_Å": 0.39}, {"state": "the path's start", "is": "a minimum", "energy_eV": -0.72, "lengths_Å": {"H133–N119": 1.09, "Si112–O132": 3.09, "O130–H133": 1.59, "Si112–N119": 1.83}}, {"state": "the saddle", "is": "a saddle", "energy_eV": -0.41, "lengths_Å": {"H133–N119": 1.05, "Si112–O132": 2.03, "O130–H133": 1.71, "Si112–N119": 1.88}, "angles_deg": {"O130–H133–N119": 159, "Si112–N119–H133": 108, "N119–Si112–O132": 86}, "bonded_neighbours_Å": {"Si112": "H114 1.48, H113 1.50, O104 1.65, O132 2.03, N119 1.88", "N119": "H129 1.03, H133 1.05, C116 1.53, Si112 1.88", "O130": "C131 1.25", "O132": "C131 1.27, Si112 2.03", "H133": "N119 1.05"}, "bader_charges_e": {"Si112": 2.93, "N119": -1.45, "O130": -1.25, "O132": -1.32, "H133": 0.55}, "gap_eV": {"r²SCAN+rVV10": 5.68, "HSE06-D3(BJ)": 6.43}, "dipole_e_Å": 0.47}, {"state": "the path's end", "is": "a minimum", "energy_eV": -0.43, "lengths_Å": {"H133–N119": 1.05, "Si112–O132": 1.97, "O130–H133": 1.74, "Si112–N119": 1.89}, "bonded_neighbours_Å": {"Si112": "H114 1.48, H113 1.50, O104 1.66, O132 1.97, N119 1.89", "N119": "H129 1.03, H133 1.05, C116 1.52, Si112 1.89", "O130": "C131 1.25", "O132": "C131 1.27, Si112 1.97", "H133": "N119 1.05"}, "bader_charges_e": {"Si112": 2.94, "N119": -1.45, "O130": -1.25, "O132": -1.33, "H133": 0.55}, "gap_eV": {"r²SCAN+rVV10": 5.51, "HSE06-D3(BJ)": 6.28}, "dipole_e_Å": 0.42}, {"state": "the surface after the step", "is": "a minimum", "lengths_Å": {"Si112–O132": 1.69}, "stiff_vibrations_per_cm": [1392, 1733, 2283, 2294, 3069], "bonded_neighbours_Å": {"Si112": "H114 1.47, H113 1.47, O104 1.63, O132 1.69", "O130": "C131 1.21", "O132": "C131 1.33, Si112 1.69"}, "bader_charges_e": {"Si112": 2.92, "O130": -1.21, "O132": -1.39}, "gap_eV": {"r²SCAN+rVV10": 5.88, "HSE06-D3(BJ)": 7.28}, "band_edges_from_the_vacuum_eV": {"r²SCAN+rVV10": {"highest_filled": -7.58, "lowest_empty": -1.7}, "HSE06-D3(BJ)": {"highest_filled": -8.49, "lowest_empty": -1.21}}, "dipole_e_Å": 0.32}, {"state": "the leaving gas", "is": "a molecule of C₄H₁₁N", "lengths_Å": {"H133–N119": 1.02}, "stiff_vibrations_per_cm": [1638, 3436, 3517], "bonded_neighbours_Å": {"N119": "H133 1.02, H129 1.02, C116 1.47", "H133": "N119 1.02"}, "bader_charges_e": {"N119": -1.18, "H133": 0.4}, "homo_lumo_gap_eV": {"r²SCAN+rVV10": 5.46, "HSE06-D3(BJ)": 5.93}}]}, "structures": {"about": "Positions in Å of the reacting groups and the atoms that hold them, with the vacuum along +z. The slab is periodic in its plane, so two bonded atoms may be printed a cell apart. The minima and saddles are r²SCAN+rVV10's.", "the path's start": "O104 4.92 11.65 14.25; Si112 5.42 11.85 15.77; H113 6.13 10.64 16.20; H114 4.38 12.24 16.72; C115 8.41 14.61 16.70; C116 7.79 13.22 16.74; C117 7.18 12.94 18.11; C118 8.83 12.16 16.36; N119 6.68 13.18 15.71; H120 9.27 14.64 17.38; H121 8.77 14.84 15.69; H122 7.69 15.37 17.00; H123 6.78 11.93 18.18; H124 7.95 13.04 18.88; H125 6.39 13.66 18.33; H126 9.64 12.16 17.09; H127 9.27 12.39 15.38; H128 8.40 11.16 16.33; H129 7.10 13.14 14.77; O130 5.64 15.64 15.45; C131 4.39 15.51 15.25; O132 3.78 14.42 15.23; H133 6.19 14.16 15.68; H134 3.82 16.44 15.09", "the saddle": "O104 4.90 11.58 14.23; Si112 5.38 12.03 15.75; H113 6.02 10.72 16.10; H114 4.46 12.19 16.89; C115 8.97 13.86 16.94; C116 8.07 12.63 16.81; C117 7.40 12.34 18.15; C118 8.87 11.44 16.30; N119 7.00 12.97 15.79; H120 9.77 13.65 17.64; H121 9.42 14.11 15.97; H122 8.40 14.72 17.30; H123 6.78 11.43 18.10; H124 8.17 12.18 18.91; H125 6.78 13.18 18.47; H126 9.65 11.17 17.02; H127 9.36 11.68 15.35; H128 8.23 10.56 16.14; H129 7.40 12.86 14.85; O130 6.01 15.48 15.46; C131 4.87 15.03 15.20; O132 4.52 13.81 15.26; H133 6.78 14.00 15.82; H134 4.08 15.72 14.88", "the path's end": "O104 4.94 11.56 14.23; Si112 5.43 12.03 15.75; H113 6.10 10.72 16.08; H114 4.54 12.14 16.92; C115 9.07 13.83 16.90; C116 8.16 12.61 16.79; C117 7.49 12.32 18.13; C118 8.93 11.41 16.26; N119 7.07 12.96 15.78; H120 9.87 13.62 17.61; H121 9.52 14.07 15.94; H122 8.51 14.70 17.26; H123 6.86 11.43 18.08; H124 8.27 12.15 18.88; H125 6.89 13.17 18.46; H126 9.72 11.15 16.97; H127 9.41 11.64 15.31; H128 8.29 10.54 16.12; H129 7.46 12.85 14.84; O130 6.03 15.48 15.46; C131 4.91 14.98 15.22; O132 4.60 13.75 15.29; H133 6.86 13.99 15.82; H134 4.08 15.64 14.91"}, "notes_on_the_results": {"doubts": ["At the path's start O130–H133 parted already. No saddle was located for that, and one may lie higher.", "Another proposed path, which might be lower, came to nothing in DFT. What stays took another site.", "One of the potential's lowest adsorbed complexes reacted as DFT relaxed it, by this step or another, so there may be a way with no barrier, or a deeper well before the saddle.", "At the path's end what is to leave is still bonded to an overfull atom (Si112–N119). No sound way on from there was found, so a higher saddle may follow."]}, "run_times": ["search for the lowest product with the learned potential PET-MAD and D3(BJ), 2 runs (134 to 145 atoms): 852 to 955 s each on 16 vCPUs (AMD EPYC, Intel Xeon).", "first guesses at the step's saddles with the learned potential PET-MAD and D3(BJ), 2 runs (134 to 145 atoms): 532 to 638 s each on 16 vCPUs (AMD EPYC).", "relaxations with a learned potential, and not DFT, 3 runs (118 to 134 atoms): 28 to 52 s each on one shared H100.", "checks of the proposed structures with the learned potential PET-MAD and D3(BJ), 3 runs (134 to 145 atoms): 85 to 499 s each on 8 vCPUs (AMD EPYC).", "search for the step's paths with the learned potential PET-MAD and D3(BJ) (134 atoms): 6,645 s on 16 vCPUs (AMD EPYC).", "searches for saddles and their ends with a learned potential, and not DFT, 3 runs (134 atoms): 38 to 141 s each on one shared H100.", "single points of a molecule or a capped cluster in HSE06-D3(BJ), ωB97M-V, r²SCAN+rVV10, in a triple-zeta basis, in PySCF, 7 runs (5 to 25 atoms): 17 to 196 s each on 8 vCPUs (AMD EPYC).", "CCSD(T) of a molecule or a capped cluster in a triple-zeta basis, with MP2 in a quadruple-zeta one, in PySCF, 4 runs (20 to 25 atoms): 254 to 1,506 s each on 16 vCPUs (AMD EPYC, Intel Xeon).", "CCSD(T) of a molecule or a capped cluster in a triple-zeta basis, with MP2 in a quadruple-zeta one, in PySCF, 3 runs (5 to 16 atoms): 16 to 75 s each on 8 vCPUs (AMD EPYC, Intel Xeon)."]}